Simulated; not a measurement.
{"formula": "RaNiOsO6", "space_group": "P312", "property": "magnetic ground state among collinear orders", "method": {"name": "r²SCAN+U (U = 2.4 eV on Ni)", "program": "dft", "known_error": "On oxides and halides with a U in our tests, it told rightly whether a magnet has a net moment or is an antiferromagnet in 158 of 184, missed measured ordered moments by 0.3 μB on average, and gave an order to 10 of 11 that really have none."}, "notes": ["The moments are spins alone, and a site's is that within a sphere whose radius is about 0.4 of its atom's shortest bond.", "The values with spin–orbit coupling rest on a further run, with no atom moved and the spins started along c. All the others leave it out.", "Nearly all the compounds of Ra from which the hull is built are copies of like elements' compounds, so a missing competing phase is likelier than usual.", "In our tests on oxides of divalent Mn or Ni, the gap in r²SCAN with a U was mostly too narrow, by up to 1.8 eV."], "caution": "Some of these results are doubtful; see the notes after them.", "values": {"magnetic_order": "antiferromagnetic", "kind_of_order_is_decided_in_this_method": true, "net_moment_μB_per_formula_unit": 0.0, "site_moments_μB": {"Ni": [1.64, -1.64], "O": [0.05, -0.05]}, "with_spin_orbit": {"sizes_of_spin_moments_μB": {"Ni": 1.63}}, "without_it_on_the_same_k_points": {"sizes_of_spin_moments_μB": {"Ni": 1.64}}, "list_of_orders": [{"order": "the ground state's order (spins opposed in 2/3 of the Ni–Ni pairs at 5.27 Å and none at 5.72 Å)", "energy_meV_per_magnetic_atom": -1.1}, {"order": "spins opposed in 2/3 of the Ni–Ni pairs at 5.27 Å and all at 5.72 Å", "energy_meV_per_magnetic_atom": -0.9}, {"order": "parallel spins", "energy_meV_per_magnetic_atom": 0}, {"order": "spins opposed in none of the Ni–Ni pairs at 5.27 Å and all at 5.72 Å", "energy_meV_per_magnetic_atom": 0.0}]}, "structure": {"cell": {"a": 5.269, "c": 5.724}, "sites": [["Ra", "1a", 0, 0, 0], ["Ni", "1d", "1/3", "2/3", 0.5], ["Os", "1f", "2/3", "1/3", 0.5], ["O", "6l", 0.4086, 0.0244, 0.6871]], "relaxed_in": "r²SCAN+U (U = 2.4 eV on Ni)", "starting_structure": "a guess, made by putting other elements into another crystal's structure, with its cell estimated from like compounds, by learned potentials and a fit to DFT's volumes"}, "ground_state": {"method": "r²SCAN+U", "program": "dft", "energy_above_hull_meV_per_atom": 23}, "notes_on_the_results": {"notes": ["By their coarse meshes of k-points, the list's energies can be several meV off.", "Spins are opposed in 2/3 of the Ni–Ni pairs at 5.27 Å and in none at 5.72 Å. The spins form alternating (100) layers, 4.6 Å apart.", "This is the lowest state found from five collinear starts. The list's distances and energies, per Ni, are from rougher runs with fewer k-points, on the structure relaxed from parallel spins. With the full k-points, and relaxed only where that promised a gain, this state lies 1.1 meV per Ni below parallel spins. Relaxing this order promised next to no gain, so its structure is the one to which the parallel start relaxed. The list leaves out the state without moments, which lies at +1501."]}}